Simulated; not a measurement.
{"formula": "RbAgZrSe3", "space_group": "P2_1/m", "property": "relaxed structure and formation energy", "method": {"name": "r²SCAN+rVV10", "program": "dft"}, "notes": ["A learned potential took the relaxation's first steps, and DFT finished it. No distortion of lower symmetry was looked for, except any that an order of spins or orbitals brings, so the crystal may be unstable against one.", "The hull is built from a list of measured and predicted phases of these elements, in the same method. Most of those were relaxed by a learned potential and then loosely by DFT, which in a few left the potential's cell as it was.", "In our tests the cohesive energies of 22 transition metals missed by 0.4 eV per atom on average, and a compound carries its elements' errors in proportion.", "A label such as Se1 counts that element's sites, in the structure's order.", "The formation energy is relative to bcc Rb, fcc Ag, ω-Zr (lower in r²SCAN+rVV10 than its usual form) and trigonal Se.", "Our list of phases has no other structure of this formula, so none was compared.", "r²SCAN+rVV10 puts Cu's and Ag's filled d levels too high, so such a compound's gap is typically 0.6 to 1.1 eV too narrow, and can close."], "values": {"formation_energy_eV_per_atom": -1.273, "energy_above_hull_meV_per_atom": 0, "cohesive_energy_eV_per_atom": 4.29, "band_gap_eV": 0.76, "gap_is_direct": false, "least_direct_gap_eV": 0.85, "density_g_per_cm3": 5.38, "volume_Å3_per_atom": 26.81, "magnetic_order": "none", "dimensions_of_bonding": 3, "is_polar": false, "nearest_neighbours_Å": {"Ag–Se": 2.6, "Zr–Se": 2.64, "Rb–Se": 3.38}, "neighbours": {"Rb": "8 Se at 3.38 to 4.01 Å, 2 Ag at 3.91 Å and 2 Rb at 3.99 Å", "Ag": "4 Se (1 at 2.60, 2 at 2.69 and 1 at 2.78 Å), 2 Ag at 2.83 Å and 2 Zr at 3.22 Å [AgSe₄ tetrahedron, angles 96 to 118°]", "Zr": "6 Se (1 at 2.64, 2 at 2.73 and 3 at 2.75 Å) and 2 Ag at 3.22 Å [ZrSe₆ octahedron, angles 82 to 105°]", "Se1": "1 Ag at 2.60 Å, 2 Zr at 2.73 Å and 3 Rb (2 at 3.51 and 1 at 3.73 Å)", "Se2": "3 Zr at 2.75 Å and 2 Rb at 3.38 Å", "Se3": "1 Zr at 2.64 Å, 3 Ag (2 at 2.69 and 1 at 2.78 Å) and 3 Rb (2 at 3.48 and 1 at 4.01 Å)"}, "shortest_distances_of_other_pairs_Å": {"Zr–Zr": 3.99}, "lowest_mixture_of_other_formulas": [{"formula": "Rb2Ag2ZrSe4", "space_group": "C222", "share_of_atoms": 0.75, "formation_energy_eV_per_atom": -1.123, "structure_is_from": "OQMD"}, {"formula": "ZrSe2", "space_group": "P-3m1", "share_of_atoms": 0.25, "formation_energy_eV_per_atom": -1.57, "structure_is_from": "the Materials Project"}], "energy_above_that_mixture_meV_per_atom": -38}, "structure": {"cell": {"a": 8.643, "b": 3.993, "c": 9.975, "beta": 110.81}, "sites": [["Rb", "2e", 0.2419, 0.25, 0.2737], ["Ag", "2e", 0.0736, 0.25, 0.6037], ["Zr", "2e", 0.6895, 0.25, 0.1585], ["Se", "2e", 0.112, 0.25, 0.8747], ["Se", "2e", 0.5367, 0.25, 0.8646], ["Se", "2e", 0.7386, 0.25, 0.4354]], "relaxed_in": "r²SCAN+rVV10", "before_relaxation": {"source": "a calculated one, made by putting other elements into a structure from the Materials Project or the Crystallography Open Database and relaxing it with the learned potential PET-OMat", "space_group": "P2_1/m", "cell": {"a": 8.778, "b": 4.017, "c": 10.412, "beta": 112.65}, "sites": [["Rb", "2e", 0.247, 0.25, 0.2755], ["Ag", "2e", 0.0773, 0.25, 0.604], ["Zr", "2e", 0.687, 0.25, 0.1622], ["Se", "2e", 0.1153, 0.25, 0.8657], ["Se", "2e", 0.5418, 0.25, 0.8724], ["Se", "2e", 0.7366, 0.25, 0.4311]]}}, "notes_on_the_results": {"notes": ["Through its 4 Se, Ag shares edges with 2 Ag and 2 Zr, and corners with 2 Ag (Ag–Se–Ag 96°) and 1 Zr. Through its 6 Se, Zr shares edges with 2 Ag and 4 Zr, and a corner with 1 Ag. That count leaves out Rb.", "The relaxed crystal is itself among the listed phases, one from Alexandria.", "No moments survive from a start with parallel spins.", "The band gap is indirect, from Γ to the zone-boundary point k = (0, 0, 0.5). The least direct gap lies at Γ. Here k is in the reciprocal axes of the conventional cell."], "on_the_method": {"known_error": "On compounds with a large volume per atom in our tests, it missed measured formation enthalpies by 0.06 eV per atom and volumes by 1.7% on average. Its competing phases and elements may have used any of our builds. Put on one zero, their energies agreed within 0.13 meV per atom in nine of ten, but about one magnetic run in fifty ended in another state."}}, "run_times": {"relaxation_and_ground_state": ["The learned potential PET-MAD, first guess at the structure, which DFT may not use (12 atoms): 8 s on 4 vCPUs (Intel Xeon).", "r²SCAN+rVV10 single point (12 atoms, 32 k-points, spin-polarised): 13 s on 4 vCPUs (AMD EPYC).", "r²SCAN+rVV10 single point, 2 runs (12 atoms): 9 s (120 k-points) and 11 s (144 k-points) on 16 vCPUs (Intel Xeon).", "r²SCAN+rVV10 relaxation (12 atoms, 60 k-points, 6 steps): 15 s on 16 vCPUs (Intel Xeon).", "r²SCAN+rVV10 single point with band energies, 2 runs (12 atoms, 72 k-points): 8 s (bands at 30 k-points) and 10 s (bands at 142 k-points) on 16 vCPUs.", "Together these used 16 vCPU-minutes."]}}